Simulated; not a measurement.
{"title": "Dissociative adsorption, on bare β-Ga₂O₃(010): NH₃ dissociates at a bond to H", "sort": "dissociative adsorption", "process": "Steps of this sort occur in chemical vapour and atomic layer deposition. These molecules and this surface are one of many combinations that were calculated for comparison, and need not be a working process.", "equation": "NH₃ → NH₂* + H*", "notation": "A star marks what is bound to the surface.", "surface": "bare β-Ga₂O₃(010)", "molecules": ["NH₃, ammonia"], "series": [{"series": "on several surfaces: NH₃ dissociates at a bond to H", "what_changes": "the surface", "here": "bare β-Ga₂O₃(010)"}, {"series": "on bare β-Ga₂O₃(010): HY dissociates at a bond to H", "what_changes": "the molecule HY", "here": "NH₃"}], "method": {"slab": "The slab was cut from the bulk crystal, with 6 planes, of which the lowest 2 are held. Its back is bare and relaxed. The cell has r²SCAN+rVV10's own lattice constants. For this record DFT relaxed all but the 40 held atoms of the slab's 120 (Ga₄₈O₇₂), in a periodic cell of 11.59 by 12.21 Å at 104° (1.37 nm²) that is 22.5 Å high.", "dft": "Plane-wave PAW DFT in our DFT code, with a cutoff of 540 eV (around which the plane waves fade out), the Γ point alone, Gaussian smearing of 0.01 eV and a dipole correction. Each gas is one molecule in a box, at the same cutoff. Structures were converged on r²SCAN+rVV10's own forces, to 0.03 eV/Å unless a doubt says otherwise, by our optimiser, in which a learned potential only chooses the next point. Each energy is then a single point with a search for lower electronic states, magnetic ones included. The values in HSE06-D3(BJ), rev-vdW-DF2, RPBE and ωB97M-V are such single points on r²SCAN+rVV10's structures, and not those methods' own minima or saddles. RPBE has no dispersion term, so can put a state that dispersion binds, as it does a large adsorbed molecule, far too high.", "search": "Paths were searched with the potential PET-MAD (PET-MAD-S 1.6, learned from r²SCAN without spin), with D3(BJ) added. From 8 choices of reacting atoms it relaxed 191 poses with the bonds half made, tried to climb from 25 of them to saddles, and drove the bonds from 20 other starts, and found 39 paths, repeats included. The choices were of these sorts: with the molecule's H brought to an O atom bonded to two Ga, and its N to a Ga atom bonded to three O, across the bond between those; with the molecule's H brought to an O atom bonded to two Ga, and its N to a Ga atom bonded to three O; with the molecule's H brought to an O atom bonded to three Ga, and its N to a Ga atom bonded to three O, across the bond between those; with the molecule's H brought to an O atom bonded to two Ga, and its N to a Ga atom bonded to four O; with the molecule's H brought to an O atom bonded to two Ga, and its N to a Ga atom bonded to four O, across the bond between those; with the molecule's H brought to an O atom bonded to three Ga, and its N to a Ga atom bonded to four O, across the bond between those. A second learned potential made 143 further searches for saddles and relaxed 200 poses of the adsorbed gas. 7 of the lowest paths were then tried in DFT. The record gives one that runs downhill from the gas if there is one, and otherwise the lowest, preferring those without side reactions. Each saddle has a negative curvature in DFT, and was followed down on both sides. A lower path, or another reaction altogether, may exist. Any barrier between the gas and the path's start wasn't searched for in DFT.", "zero_point_terms": "They are harmonic, from the vibrations of 11 atoms at and around the reacting bonds, with all the others held. Each is for r²SCAN+rVV10's own states, and needn't suit a method whose value is between others.", "warnings": "The optimiser's points go through the program's interface for dynamics, which can warn of a trajectory's energy whenever the search jumps to an unrelated structure. A real change of electronic state at a given structure shows against its single point, and is then listed as a doubt."}, "known_errors": ["This sort of step missed our check against measurements. Against 2 measured activation energies of water's and methanol's sticking on Si(001), with zero-point terms added, r²SCAN+rVV10 was off by 0.45 eV on average (123% of their mean size), and too low in each. On the same structures the error was 0.27 eV (74%) in HSE06-D3(BJ), 0.33 eV (92%) in rev-vdW-DF2, 0.15 eV (40%) in RPBE. An apparent activation energy of sticking is only a rough measure of the saddle's energy from the gas. No precursor was checked.", "In 97 random steps of this kind, searched with one potential, a second search with twice the tries found a path more than 0.1 eV lower, or one with no barrier, in 16, where barriers averaged 0.9 eV. Three slower ones hadn't ended, and neither search can find a mechanism that wasn't among its routes.", "On our structures, mostly of non-metals, VASP's single points repeated 133 of r²SCAN+rVV10's barriers to 0.008 eV on average (1% of their mean size), and 159 reaction energies to 0.012 eV (1%). A finer k-mesh moved such values by under 0.01 eV on average (under 1%), and by 0.17 eV at most.", "Energies are electronic ones, extrapolated to no smearing, with no zero-point, thermal or entropy terms and no spin–orbit coupling. They hold for this slab and coverage, and the slab's size wasn't varied for this case."], "reacting_bonds": {"site_and_mechanism": "with the molecule's H brought to an O atom bonded to two Ga, and its N to a Ga atom bonded to three O", "bonds_to_form": ["H122–O111", "N121–Ga101"], "bonds_to_break": ["H122–N121"]}, "outcome": "One saddle was found on the path.", "values": [{"quantity": "barrier", "definition": "The energy of the saddle less that of the path's start.", "eV": {"r²SCAN+rVV10": 0.73, "HSE06-D3(BJ)": 0.71, "rev-vdW-DF2": 0.74, "RPBE": 0.75, "ωB97M-V": 0.69}, "agreement": "The slab's 4 methods with dispersion span 0.05 eV, or 7% of r²SCAN+rVV10's value.", "zero_point_term_to_add_eV": {"r²SCAN+rVV10": -0.06}}, {"quantity": "saddle's energy from the gas", "definition": "The energy of the saddle less that of the reactants apart. It's negative where the saddle lies below the gas's level.", "eV": {"r²SCAN+rVV10": -1.28, "HSE06-D3(BJ)": -1.25, "rev-vdW-DF2": -1.08, "RPBE": -0.55, "ωB97M-V": -1.27}, "agreement": "The slab's 4 methods with dispersion agree on the sign, and span 0.20 eV, or 16% of r²SCAN+rVV10's value. RPBE, without dispersion, has the same sign as r²SCAN+rVV10.", "zero_point_term_to_add_eV": {"r²SCAN+rVV10": 0.08}}, {"quantity": "reverse barrier", "definition": "The energy of the saddle less that of the path's end.", "eV": {"r²SCAN+rVV10": 1.27, "HSE06-D3(BJ)": 1.29, "rev-vdW-DF2": 1.18, "RPBE": 1.2, "ωB97M-V": 1.31}, "agreement": "The slab's 4 methods with dispersion span 0.13 eV, or 10% of r²SCAN+rVV10's value.", "zero_point_term_to_add_eV": {"r²SCAN+rVV10": -0.04}}, {"quantity": "adsorption energy", "definition": "The energy of the path's start less that of the reactants apart. It's negative where the gas binds, before it reacts. Only places near the reacting sites were searched.", "eV": {"r²SCAN+rVV10": -2.01, "HSE06-D3(BJ)": -1.95, "rev-vdW-DF2": -1.82, "RPBE": -1.31, "ωB97M-V": -1.96}, "agreement": "The slab's 4 methods with dispersion agree on the sign, and span 0.19 eV, or 9% of r²SCAN+rVV10's value. RPBE, without dispersion, has the same sign as r²SCAN+rVV10.", "zero_point_term_to_add_eV": {"r²SCAN+rVV10": 0.14}}, {"quantity": "reaction energy", "definition": "The energy of the path's end less that of the reactants apart. It's negative where the step releases energy. The product is the minimum in which this path ends, and may not be the lowest.", "eV": {"r²SCAN+rVV10": -2.55, "HSE06-D3(BJ)": -2.53, "rev-vdW-DF2": -2.26, "RPBE": -1.75, "ωB97M-V": -2.58}, "agreement": "The slab's 4 methods with dispersion agree on the sign, and span 0.32 eV, or 13% of r²SCAN+rVV10's value. RPBE, without dispersion, has the same sign as r²SCAN+rVV10.", "zero_point_term_to_add_eV": {"r²SCAN+rVV10": 0.13}}, {"quantity": "reaction energy to the lowest product found", "definition": "The same equation's energy, to the lowest product of a separate search over sites and conformers, which a learned potential proposed and DFT relaxed. No path to that product was calculated. This case's series take this value. Its route or site, before it relaxed: with the molecule's H brought to an O atom bonded to two Ga, and its N to a Ga atom bonded to three O, across the bond between those. In it Ga104 is bonded to O116, O98, O111 and N121; O111 is bonded to H122, Ga104 and Ga85; N121 is bonded to H124, H123, Ga104 and Ga102; H122 is bonded to O111.", "eV": {"r²SCAN+rVV10": -2.86, "HSE06-D3(BJ)": -2.85, "rev-vdW-DF2": -2.55, "RPBE": -2.02, "ωB97M-V": -2.9}, "agreement": "The slab's 4 methods with dispersion agree on the sign, and span 0.35 eV, or 12% of r²SCAN+rVV10's value. RPBE, without dispersion, has the same sign as r²SCAN+rVV10."}], "rate_constants": {"about": "log₁₀ of rates in s⁻¹ over one saddle at one site, by harmonic transition-state theory. Each takes its method's energies, and r²SCAN+rVV10's quantum vibrations of the atoms that the zero-point terms cover, with those under 50 cm⁻¹ raised to that. The spread is that of the methods with dispersion. It isn't the whole error, since tunnelling, other paths, anharmonic motion and the other atoms' entropy are left out. None is given where a barrier is too low for the theory, or from a molecule that the method binds by under 3kT. They haven't been checked against measurements, and aren't rates of growth or etching.", "tables": [{"of": "From the path's start over the saddle. The molecule can desorb instead, so this doesn't rank gases by how readily they react.", "rates": [{"celsius": 100, "log10_per_second": {"r²SCAN+rVV10": 3.3, "HSE06-D3(BJ)": 3.6, "rev-vdW-DF2": 3.1, "RPBE": 2.9, "ωB97M-V": 3.8}, "spread_in_decades": 0.7}, {"celsius": 200, "log10_per_second": {"r²SCAN+rVV10": 5.2, "HSE06-D3(BJ)": 5.4, "rev-vdW-DF2": 5.1, "RPBE": 4.9, "ωB97M-V": 5.6}, "spread_in_decades": 0.5}, {"celsius": 300, "log10_per_second": {"r²SCAN+rVV10": 6.5, "HSE06-D3(BJ)": 6.7, "rev-vdW-DF2": 6.4, "RPBE": 6.3, "ωB97M-V": 6.8}, "spread_in_decades": 0.4}, {"celsius": 400, "log10_per_second": {"r²SCAN+rVV10": 7.4, "HSE06-D3(BJ)": 7.5, "rev-vdW-DF2": 7.3, "RPBE": 7.2, "ωB97M-V": 7.7}, "spread_in_decades": 0.4}]}, {"of": "Backwards from the path's end over the saddle.", "rates": [{"celsius": 100, "log10_per_second": {"r²SCAN+rVV10": -3.8, "HSE06-D3(BJ)": -4.1, "rev-vdW-DF2": -2.6, "RPBE": -2.9, "ωB97M-V": -4.4}, "spread_in_decades": 1.8}, {"celsius": 200, "log10_per_second": {"r²SCAN+rVV10": -0.3, "HSE06-D3(BJ)": -0.5, "rev-vdW-DF2": 0.7, "RPBE": 0.5, "ωB97M-V": -0.7}, "spread_in_decades": 1.4}, {"celsius": 300, "log10_per_second": {"r²SCAN+rVV10": 2.0, "HSE06-D3(BJ)": 1.9, "rev-vdW-DF2": 2.8, "RPBE": 2.6, "ωB97M-V": 1.6}, "spread_in_decades": 1.2}, {"celsius": 400, "log10_per_second": {"r²SCAN+rVV10": 3.6, "HSE06-D3(BJ)": 3.5, "rev-vdW-DF2": 4.3, "RPBE": 4.2, "ωB97M-V": 3.3}, "spread_in_decades": 1.0}]}]}, "states": {"about": "All of these are r²SCAN+rVV10's, unless a key names another method. An atom's number is its place in the cell, and a bonded neighbour is any atom within about 1.3 times the sum of the covalent radii, which at a saddle can be a mere contact. Energies count from the surface before the step, with any arriving gas far away. An imaginary wavenumber is from DFT's curvature along a direction that the optimiser's model gave, so its size is a lower limit. Stiff vibrations are the harmonic ones above 1300 cm⁻¹, of the atoms around the reacting bonds alone. A slab's gap and edges are those of the whole thin slab at its k-points, surface states and underside included, so they aren't the material's own. Where a molecule has no bound empty level, its LUMO is a state of its box. The dipole is the whole cell's, and is positive where its positive end is on top.", "in_order": [{"state": "the surface before the step", "is": "a minimum", "bonded_neighbours_Å": {"Ga101": "O110 1.73, O113 1.79, O99 1.83", "O111": "Ga104 1.73, Ga85 1.85"}, "bader_charges_e": {"Ga101": 1.85, "O111": -1.24}, "gap_eV": {"r²SCAN+rVV10": 1.92, "HSE06-D3(BJ)": 3.11}, "band_edges_from_the_vacuum_eV": {"r²SCAN+rVV10": {"highest_filled": -6.41, "lowest_empty": -4.48}, "HSE06-D3(BJ)": {"highest_filled": -7.19, "lowest_empty": -4.08}}, "dipole_e_Å": 0.0}, {"state": "the arriving gas", "is": "a molecule of NH₃", "lengths_Å": {"H122–N121": 1.01}, "stiff_vibrations_per_cm": [1670, 1671, 3475, 3592, 3594], "bonded_neighbours_Å": {"N121": "H124 1.01, H122 1.01, H123 1.01", "H122": "N121 1.01"}, "bader_charges_e": {"N121": -1.05, "H122": 0.35}, "homo_lumo_gap_eV": {"r²SCAN+rVV10": 6.23, "HSE06-D3(BJ)": 6.76}}, {"state": "the path's start", "is": "a minimum", "energy_eV": -2.01, "lengths_Å": {"H122–O111": 1.79, "N121–Ga101": 2.0, "H122–N121": 1.04}, "stiff_vibrations_per_cm": [1615, 1661, 3039, 3505, 3578], "bonded_neighbours_Å": {"Ga101": "O110 1.77, O113 1.84, O99 1.87, N121 2.00", "O111": "Ga104 1.74, Ga85 1.89", "N121": "H124 1.01, H123 1.02, H122 1.04, Ga101 2.00", "H122": "N121 1.04"}, "bader_charges_e": {"Ga101": 1.9, "O111": -1.27, "N121": -1.19, "H122": 0.51, "sum over the atoms from the gas": 0.15}, "gap_eV": {"r²SCAN+rVV10": 1.94, "HSE06-D3(BJ)": 3.12}, "dipole_e_Å": 0.53}, {"state": "the saddle", "is": "a saddle", "energy_eV": -1.28, "lengths_Å": {"H122–O111": 0.99, "N121–Ga101": 1.87, "H122–N121": 2.02}, "angles_deg": {"N121–H122–O111": 150, "H122–N121–Ga101": 89}, "imaginary_wavenumber_per_cm": 217, "stiff_vibrations_per_cm": [1543, 3323, 3523, 3632], "bonded_neighbours_Å": {"Ga101": "O110 1.78, O113 1.87, O99 1.91, N121 1.87", "O111": "H122 0.99, Ga104 1.82, Ga85 2.03", "N121": "H124 1.01, H123 1.01, Ga101 1.87", "H122": "O111 0.99"}, "bader_charges_e": {"Ga101": 1.91, "O111": -1.27, "N121": -1.37, "H122": 0.62, "sum over the atoms from the gas": 0.05}, "gap_eV": {"r²SCAN+rVV10": 1.93, "HSE06-D3(BJ)": 3.11}, "dipole_e_Å": 0.19, "other_bonds_since_the_reactants": "O90–Ga104 formed"}, {"state": "the path's end", "is": "a minimum", "energy_eV": -2.55, "lengths_Å": {"H122–O111": 0.96, "N121–Ga101": 2.01, "H122–N121": 3.11}, "stiff_vibrations_per_cm": [1545, 3462, 3554, 3827], "bonded_neighbours_Å": {"Ga101": "O110 1.78, O113 1.84, O99 1.89, N121 2.01", "O111": "H122 0.96, Ga104 1.84, Ga85 2.06", "N121": "H124 1.01, H123 1.02, Ga103 1.98, Ga101 2.01", "H122": "O111 0.96"}, "bader_charges_e": {"Ga101": 1.88, "O111": -1.25, "N121": -1.28, "H122": 0.59, "sum over the atoms from the gas": 0.11}, "gap_eV": {"r²SCAN+rVV10": 1.91, "HSE06-D3(BJ)": 3.09}, "dipole_e_Å": 0.49, "other_bonds_since_the_reactants": "O90–Ga104 and Ga103–N121 formed"}]}, "structures": {"about": "Positions in Å of the reacting groups and the atoms that hold them, with the vacuum along +z. The slab is periodic in its plane, so two bonded atoms may be printed a cell apart. The minima and saddles are r²SCAN+rVV10's.", "the path's start": "Ga85 4.46 -1.89 12.28; O99 4.23 0.02 12.23; Ga101 4.32 1.18 13.69; Ga103 1.38 -1.55 13.37; Ga104 7.20 -1.52 13.37; O110 5.89 1.98 13.78; O111 5.57 -1.95 13.81; O113 2.83 2.26 13.71; N121 4.22 -0.03 15.28; H122 4.66 -0.91 14.95; H123 4.79 0.37 16.02; H124 3.30 -0.23 15.66", "the saddle": "Ga85 4.36 -1.90 12.20; O99 4.23 -0.02 12.24; Ga101 4.22 1.07 13.82; Ga103 1.50 -1.27 13.58; Ga104 7.30 -1.81 13.16; O110 5.76 1.97 13.77; O111 5.60 -2.02 13.80; O113 2.80 2.28 13.67; N121 3.85 -0.14 15.19; H122 5.30 -1.35 14.46; H123 3.73 0.21 16.13; H124 3.54 -1.10 15.12", "the path's end": "Ga85 4.34 -1.91 12.20; O99 4.21 -0.02 12.24; Ga101 4.07 1.09 13.77; Ga103 1.68 -1.03 13.78; Ga104 7.40 -1.83 13.09; O110 5.73 1.68 13.94; O111 5.70 -2.10 13.74; O113 2.75 2.37 13.67; N121 2.82 0.07 14.97; H122 5.43 -1.56 14.48; H123 2.30 0.82 15.42; H124 3.19 -0.54 15.69"}, "run_times": ["search for the step's paths with the learned potential PET-MAD and D3(BJ) (124 atoms): 4,482 s on 16 vCPUs (AMD EPYC).", "first guesses at the step's saddles with the learned potential PET-MAD and D3(BJ) (124 atoms): 295 s on 16 vCPUs (AMD EPYC).", "searches for saddles and their ends with a learned potential, and not DFT, 3 runs (124 atoms): 9 to 65 s each on one shared H100.", "turning groups about their bonds, with no energies: 2 s on 4 vCPUs (AMD EPYC).", "relaxations with a learned potential, and not DFT, 2 runs (124 atoms): 29 to 51 s each on one shared H100.", "checks of the proposed structures with the learned potential PET-MAD and D3(BJ), 2 runs (124 atoms): 30 to 75 s each on 8 vCPUs (AMD EPYC, Intel Xeon).", "r²SCAN+rVV10 relaxation in our DFT code, with the learned potential PET-MAD choosing the steps, 8 runs (120 to 124 atoms): 36 to 193 s each on 16 vCPUs (AMD EPYC, Intel Xeon).", "r²SCAN+rVV10 single point in our DFT code, with a search for lower electronic states, 11 runs (120 to 124 atoms): 50 to 195 s each on 16 vCPUs (AMD EPYC, AMD EPYC 9755, Intel Xeon, Intel Xeon 6975P-C).", "r²SCAN+rVV10 relaxation of a molecule in our DFT code, with the learned potential PET-MAD choosing the steps (4 atoms): 14 s on 8 vCPUs (AMD EPYC).", "r²SCAN+rVV10 single point of a molecule in our DFT code, with a search for lower electronic states (4 atoms): 18 s on 8 vCPUs (AMD EPYC).", "r²SCAN+rVV10 search for saddles and their ends in our DFT code, with the learned potential PET-MAD choosing the steps (124 atoms): 1,001 s on 16 vCPUs (AMD EPYC).", "search for the lowest product with the learned potential PET-MAD and D3(BJ) (124 atoms): 504 s on 16 vCPUs (AMD EPYC).", "rev-vdW-DF2 single point in our DFT code, with a search for lower electronic states, 2 runs (120 to 124 atoms): 39 to 70 s each on 16 vCPUs (AMD EPYC, Intel Xeon).", "RPBE single point in our DFT code, with a search for lower electronic states, 2 runs (120 to 124 atoms): 24 to 103 s each on 16 vCPUs (AMD EPYC, Intel Xeon).", "HSE06-D3(BJ) single point in our DFT code, with a search for lower electronic states (124 atoms): 15 s on one H100.", "ωB97M-V single point in our DFT code, with a search for lower electronic states (124 atoms): 32 s on one H100.", "rev-vdW-DF2 single point of a molecule in our DFT code, with a search for lower electronic states (4 atoms): 10 s on 8 vCPUs (AMD EPYC).", "RPBE single point of a molecule in our DFT code, with a search for lower electronic states (4 atoms): 6 s on 8 vCPUs (AMD EPYC).", "HSE06-D3(BJ) single point of a molecule in our DFT code, with a search for lower electronic states (4 atoms): 11 s on 8 vCPUs (AMD EPYC).", "ωB97M-V single point of a molecule in our DFT code, with a search for lower electronic states (4 atoms): 31 s on 8 vCPUs (AMD EPYC).", "HSE06-D3(BJ) single point in our DFT code, with a search for lower electronic states (120 atoms): 17 s on one H200.", "ωB97M-V single point in our DFT code, with a search for lower electronic states (120 atoms): 25 s on one H200.", "rev-vdW-DF2 single points on 3 structures in our DFT code, with a search for lower electronic states (124 atoms): 286 s on 16 vCPUs (Intel Xeon).", "RPBE single points on 3 structures in our DFT code, with a search for lower electronic states (124 atoms): 77 s on 16 vCPUs (AMD EPYC).", "HSE06-D3(BJ) single points on 3 structures in our DFT code, with a search for lower electronic states (124 atoms): 43 s on one H100.", "ωB97M-V single points on 3 structures in our DFT code, with a search for lower electronic states (124 atoms): 80 s on one H100.", "r²SCAN+rVV10 force constants by finite differences in our DFT code, 4 runs (120 to 124 atoms): 231 to 1,220 s each on 16 vCPUs (AMD EPYC, Intel Xeon).", "r²SCAN+rVV10 force constants by finite differences in our DFT code (4 atoms): 44 s on 8 vCPUs (AMD EPYC)."]}